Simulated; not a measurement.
{"title": "On HfF₄(100) with one added HfF₄ unit, one Hf atom takes 1 NH₃", "sort": "ligand addition", "process": "A model of a step in thermal atomic layer etching. Materials and reagents are varied systematically, so this pair needn't be a known or workable etch.", "surface": "HfF₄(100) with one added HfF₄ unit. The reacting atom is the added Hf. As prepared it has 6 F as neighbours, of which 2 F are terminal. But the starting surface here is a rebuilt form that a search found, 0.09 eV below the prepared one in r²SCAN+rVV10, in which the Hf atom has 6 F as neighbours.", "notation": "Each energy is that of its equation's right side less the left, so it's negative where energy is released. What isn't in square brackets is a gas.", "series": [{"series": "On fluorides and fluorinated surfaces, a metal atom takes 1 NH₃", "what_changes": "the surface", "here": "HfF₄(100) with one added HfF₄ unit"}, {"series": "On surfaces of HfF₄, a metal atom takes 1 NH₃", "what_changes": "the face or the site", "here": "HfF₄(100) with one added HfF₄ unit"}, {"series": "On HfF₄(100) with one added HfF₄ unit, one Hf atom takes 1 of a neutral base", "what_changes": "the ligand", "here": "NH₃"}, {"series": "On HfF₄(100) with one added HfF₄ unit, one Hf atom takes one NH₃ after another", "what_changes": "their number", "here": 1}], "method": {"slab": "The slab was cut from the crystal, at r²SCAN+rVV10's lattice, as a stoichiometric and nonpolar one whose ending the learned potential PET-MAD chose. Both its sides were relaxed in r²SCAN+rVV10 before its lowest atoms were held. One formula unit was then put on top, in the lowest place that the potential found, as a model of a rough surface. A search with that potential then led to a lower form of its top, which DFT confirmed and relaxed. For this record DFT relaxed all but the 54 held atoms of the slab's 165 (Hf₃₃F₁₃₂), in a periodic cell of 12.51 by 12.51 Å at 104° (1.52 nm²) that is 35 Å high.", "dft": "Plane-wave PAW DFT in our DFT code, with a cutoff of 570 eV (around which the plane waves fade out), the Γ point alone, Gaussian smearing of 0.02 eV and a dipole correction. Each gas is one molecule in a box, at the same cutoff. Structures were converged on r²SCAN+rVV10's own forces, to 0.03 eV/Å unless a doubt says otherwise, by our optimiser, in which a learned potential only chooses the next point. Each energy is then a single point with a search for lower electronic states, magnetic ones included. The values in HSE06-D3(BJ), rev-vdW-DF2, RPBE and ωB97M-V are such single points on r²SCAN+rVV10's structures, and not those methods' own minima or saddles. RPBE has no dispersion term, so can put a state that dispersion binds, as it does a large adsorbed molecule, far too high.", "search": "Each changed surface was searched with the potential PET-MAD-S 1.6, learned from r²SCAN without spin, with D3(BJ) added, in 192 to 480 relaxations from random starts, short hot dynamics, ligands placed anew and hops of anions. Only forms in which every ligand is whole and bonded to the reacting atom, and no other metal atom has moved by over 1.6 Å, were counted. Those counts include a deeper search, from new starts and with more moves of anions, for the surface without its Hf atom and 4 F. The vacancy was also searched without the limit on moves, which gained 0.1 eV at most. More starts were then made from these states' forms and their relatives' (with other ligands, or more or fewer, on this slab or a like one), and most were first relaxed and ranked with a second learned potential. Such a start led DFT to the given form of [the starting surface]. This record's counts and times leave out that ranking, and the starts that weren't kept. Molecules' shapes and spins were searched with the learned potential OrbMol-v2. DFT relaxed the lowest one or few of each, and its own lowest is given. A lower form may exist.", "crystal": "The bulk crystal is HfF₄ in the space group C2/c, relaxed in r²SCAN+rVV10, with a 3×3×4 mesh of k-points."}, "known_errors": ["This sort of step hasn't been checked against measurements on surfaces.", "A search with twice the effort and another seed led DFT to a form of one of the changed surfaces over 0.1 eV lower in 11 of 46 repeated cases (by up to 1.33 eV). Those repeats were made without any deeper search. On halides, slabs with 1.5 to 2.1 times the atoms changed 12 cases' energies by 0.076 eV on average (2.1% of their mean size), and by at most 0.22. VASP, on the same structures and where it found the same total moments, changed 26 cases' energies by 0.035 eV on average (1.3% of their mean size), and by at most 0.18. A finer k-mesh changed 24 cases' energies by 0.007 eV on average (0.2% of their mean size), and by at most 0.08.", "With two or more ligands on the atom, one search alone can miss a far lower form. ", "Molecules and crystals passed our check of the changes between like cases, against measured or tabulated enthalpies, which include the vibrations that these energies lack. r²SCAN+rVV10's mean errors, with their shares of the enthalpies' mean size, were 0.17 eV (5%) for 19 sublimations of halides, 0.10 eV (9%) for 13 gaseous dimers and adducts, 0.31 eV (33%) for 9 gas reactions that each exchange two to four F for Cl (half of it from InF₃ alone) and 0.33 eV (35%) for 4 reactions that form gaseous acetylacetonates. In the first two groups its values mostly lie above the enthalpies. On r²SCAN+rVV10's structures the four shares were 4, 8, 50 and 52% in HSE06-D3(BJ); 11, 10, 39 and 46% in rev-vdW-DF2; 43, 42, 41 and 53% in RPBE; 4, 5, 35 and 24% in ωB97M-V.", "Energies are electronic ones, extrapolated to no smearing, with no zero-point, thermal or entropy terms and no spin–orbit coupling. They hold for this slab and coverage, and the slab's size wasn't varied for this case.", "These are differences between minima. No barrier was calculated, nor any decomposition of the ligands, and each gas is the one written molecule, though some would condense or form larger ones."], "values": [{"quantity": "energy to take up the last ligand", "definition": "[the starting surface] + NH₃ → [the surface with 1 NH₃ on its Hf atom]", "eV": {"r²SCAN+rVV10": -1.65, "HSE06-D3(BJ)": -1.7, "rev-vdW-DF2": -1.59, "RPBE": -1.38, "ωB97M-V": -1.57}, "agreement": "The 4 methods with dispersion agree on the sign, and span 0.13 eV, or 8% of r²SCAN+rVV10's value. RPBE, without dispersion, has the same sign as r²SCAN+rVV10."}, {"quantity": "energy for the atom to leave with its ligands", "definition": "[the surface with 1 NH₃ on its Hf atom] → [the surface without its Hf atom and 4 F] + HfF₄(NH₃)", "eV": {"r²SCAN+rVV10": 2.74, "HSE06-D3(BJ)": 2.24, "rev-vdW-DF2": 1.87, "RPBE": -0.14, "ωB97M-V": 2.73}, "agreement": "The 4 methods with dispersion agree on the sign, and span 0.87 eV, or 32% of r²SCAN+rVV10's value. RPBE, without dispersion, has the opposite sign to r²SCAN+rVV10."}, {"quantity": "energy for the atom to leave as its plain halide", "definition": "[the starting surface] → [the surface without its Hf atom and 4 F] + HfF₄", "eV": {"r²SCAN+rVV10": 2.21, "HSE06-D3(BJ)": 1.61, "rev-vdW-DF2": 1.27, "RPBE": -0.78, "ωB97M-V": 2.27}, "agreement": "The 4 methods with dispersion agree on the sign, and span 1.00 eV, or 45% of r²SCAN+rVV10's value. RPBE, without dispersion, has the opposite sign to r²SCAN+rVV10."}, {"quantity": "energy of the whole removal from this site", "definition": "[the starting surface] + NH₃ → [the surface without its Hf atom and 4 F] + HfF₄(NH₃)", "eV": {"r²SCAN+rVV10": 1.09, "HSE06-D3(BJ)": 0.55, "rev-vdW-DF2": 0.28, "RPBE": -1.52, "ωB97M-V": 1.16}, "agreement": "The 4 methods with dispersion agree on the sign, and span 0.88 eV, or 81% of r²SCAN+rVV10's value. RPBE, without dispersion, has the opposite sign to r²SCAN+rVV10."}, {"quantity": "energy of the whole removal from the bulk crystal", "definition": "[one Hf atom's share of the bulk crystal] + NH₃ → HfF₄(NH₃)", "eV": {"r²SCAN+rVV10": 1.6, "HSE06-D3(BJ)": 1.32, "rev-vdW-DF2": 0.99, "RPBE": -0.25, "ωB97M-V": 1.66}, "agreement": "The 4 methods with dispersion agree on the sign, and span 0.67 eV, or 42% of r²SCAN+rVV10's value. RPBE, without dispersion, has the opposite sign to r²SCAN+rVV10."}], "notes": ["HSE06-D3(BJ), rev-vdW-DF2 and above all RPBE put the prepared surface below the rebuilt one, which shifts their values wherever only one side is rebuilt.", "With 1 NH₃, 1 of the surface's own F has gone to a new site, and that state's energy includes this, on which the methods can differ much."], "states": {"about": "All of these are r²SCAN+rVV10's, unless a key names another method. An atom's number is its place in the cell, and a bonded neighbour is any atom within about 1.3 times the sum of the covalent radii. A slab's gap and edges are those of the whole thin slab at its k-points, surface states and underside included, so they aren't the material's own. Where a molecule has no bound empty level, its LUMO is a state of its box. The dipole is the whole cell's, and is positive where its positive end is on top. Numbers differ from state to state. Positions are those of the reacting atom, its ligands and their bonded neighbours, or of the atoms around a vacancy, with the vacuum along +z.", "each": [{"state": "the starting surface", "formula": "Hf₃₃F₁₃₂", "other_starts_relaxed_by_dft_lie_higher_by_eV": [0.09], "bonded_neighbours_Å": {"Hf161": "F165 1.88, F150 1.98, F163 2.03, F162 2.05, F144 2.06, F164 2.07"}, "bonds_that_tie_it_to_the_surface_Å": {"Hf161": [1.98, 2.03, 2.05, 2.06, 2.07]}, "bader_charges_e": {"Hf161": 2.91}, "gap_eV": {"r²SCAN+rVV10": 5.83, "HSE06-D3(BJ)": 7.43}, "band_edges_from_the_vacuum_eV": {"r²SCAN+rVV10": {"highest_filled": -10.15, "lowest_empty": -4.32}, "HSE06-D3(BJ)": {"highest_filled": -11.32, "lowest_empty": -3.89}}, "dipole_e_Å": 0.37, "positions_Å": "F144 2.66 -0.51 17.29; F150 2.11 -2.61 18.68; Hf161 2.89 -0.89 19.29; F162 3.44 1.08 19.09; F163 0.98 -0.21 19.30; F164 4.79 -1.47 18.71; F165 3.14 -1.11 21.14"}, {"state": "the surface with 1 NH₃ on its Hf atom", "formula": "Hf₃₃NH₃F₁₃₂", "other_starts_relaxed_by_dft_lie_higher_by_eV": [0.03, 0.07, 0.08], "bonded_neighbours_Å": {"Hf161": "F162 1.89, F165 1.97, F150 2.01, F163 2.03, F144 2.09, N166 2.29"}, "bonds_that_tie_it_to_the_surface_Å": {"Hf161": [1.97, 2.01, 2.03, 2.09]}, "ligands'_bonds_to_metal_atoms_Å": ["NH₃: N166–Hf161 2.29"], "rise_from_its_starting_place_Å": 0.3, "bader_charges_e": {"Hf161": 2.85, "N166": -1.21, "sum over the ligands": 0.14}, "gap_eV": {"r²SCAN+rVV10": 6.03, "HSE06-D3(BJ)": 7.52}, "band_edges_from_the_vacuum_eV": {"r²SCAN+rVV10": {"highest_filled": -9.82, "lowest_empty": -3.79}, "HSE06-D3(BJ)": {"highest_filled": -10.88, "lowest_empty": -3.36}}, "dipole_e_Å": 0.83, "positions_Å": "F144 3.24 1.12 19.18; F150 1.99 -2.33 18.48; Hf161 2.81 -0.88 19.60; F162 2.73 -0.52 21.45; F163 0.94 -0.17 19.26; F165 4.35 -0.93 18.37; N166 3.94 -2.70 20.40; H167 3.57 -3.57 20.00; H168 3.91 -2.78 21.41; H169 4.92 -2.67 20.12"}, {"state": "NH₃", "formula": "NH₃", "bader_charges_e": {"N1": -1.05}}, {"state": "the surface without its Hf atom and 4 F", "formula": "Hf₃₂F₁₂₈", "other_starts_relaxed_by_dft_lie_higher_by_eV": [0.29], "bonded_neighbours_Å": {"F144": "Hf24 1.88", "F149": "Hf32 1.87", "F160": "Hf29 1.87", "Hf24": "F144 1.88, F145 1.91, F123 2.11, F118 2.12, F132 2.16, F117 2.19, F133 2.23", "Hf25": "F143 1.87, F133 2.01, F119 2.02, F110 2.02, F124 2.04, F116 2.11", "Hf32": "F149 1.87, F111 2.06, F138 2.06, F135 2.07, F115 2.09, F140 2.13, F137 2.18", "Hf27": "8 F at 2.06 to 2.13"}, "gap_eV": {"r²SCAN+rVV10": 6.04, "HSE06-D3(BJ)": 7.61}, "dipole_e_Å": 0.0, "positions_Å": "Hf24 2.93 2.69 17.87; Hf25 -0.49 0.46 17.83; Hf27 2.47 -0.37 15.09; Hf32 2.19 -4.04 16.97; F144 3.65 1.93 19.43; F149 2.15 -3.84 18.83; F160 5.85 -2.02 18.85"}, {"state": "HfF₄(NH₃)", "formula": "HfNH₃F₄", "bonded_neighbours_Å": {"Hf1": "F3 1.90, F4 1.91, F2 1.91, F5 1.91, N6 2.42"}, "bader_charges_e": {"Hf1": 2.79, "F2": -0.72, "F3": -0.71, "F4": -0.72, "F5": -0.72, "N6": -1.13}, "homo_lumo_gap_eV": {"r²SCAN+rVV10": 8.11, "HSE06-D3(BJ)": 8.75}, "positions_Å": "Hf1 7.92 7.56 7.77; F2 9.17 6.29 7.09; F3 6.47 6.39 8.19; F4 8.27 8.29 9.49; F5 7.05 8.70 6.50; N6 9.75 9.04 7.22; H7 9.48 9.72 6.52; H8 10.54 8.52 6.85; H9 10.07 9.55 8.03"}, {"state": "HfF₄", "formula": "HfF₄", "bonded_neighbours_Å": {"Hf1": "F5 1.89, F2 1.89, F4 1.89, F3 1.89"}, "bader_charges_e": {"Hf1": 2.78, "F5": -0.69}}]}, "run_times": ["r²SCAN+rVV10 relaxation in our DFT code, with the learned potential PET-MAD choosing the steps, 10 runs (160 to 169 atoms): 84 to 268 s each on 16 vCPUs (AMD EPYC, AMD EPYC 9755, Intel Xeon).", "r²SCAN+rVV10 single point in our DFT code, with a search for lower electronic states, 10 runs (160 to 169 atoms): 230 to 413 s each on 16 vCPUs (AMD EPYC, AMD EPYC 9755, Intel Xeon).", "search for low forms with the learned potential PET-MAD and D3(BJ), 5 runs (160 to 169 atoms): 2,494 to 6,063 s each on 16 vCPUs (AMD EPYC, Intel Xeon).", "search for low forms with the learned potential PET-MAD and D3(BJ) (165 atoms): 3,298 s on 32 vCPUs (AMD EPYC).", "rev-vdW-DF2 single point in our DFT code, with a search for lower electronic states, 4 runs (160 to 169 atoms): 113 to 353 s each on 16 vCPUs (AMD EPYC, AMD EPYC 9755, Intel Xeon).", "RPBE single point in our DFT code, with a search for lower electronic states, 4 runs (160 to 169 atoms): 76 to 244 s each on 16 vCPUs (AMD EPYC, AMD EPYC 9755).", "HSE06-D3(BJ) single point in our DFT code, with a search for lower electronic states, 2 runs (165 to 169 atoms): 26 to 29 s each on one H100.", "ωB97M-V single point in our DFT code, with a search for lower electronic states, 2 runs (165 to 169 atoms): 86 to 89 s each on one H100.", "search for a molecule's low forms with the learned potential OrbMol-v2, 3 runs (5 to 9 atoms): 15 to 17 s each on 8 vCPUs (AMD EPYC, Intel Xeon).", "r²SCAN+rVV10 relaxation of a molecule in our DFT code, with the learned potential OrbMol-v2 choosing the steps, 3 runs (4 to 9 atoms): 15 to 30 s each on 16 vCPUs (AMD EPYC).", "r²SCAN+rVV10 single point of a molecule in our DFT code, with a search for lower electronic states, 3 runs (4 to 9 atoms): 36 to 98 s each on 8 vCPUs (AMD EPYC).", "rev-vdW-DF2 single point of a molecule in our DFT code, with a search for lower electronic states, 3 runs (4 to 9 atoms): 22 to 71 s each on 8 vCPUs (AMD EPYC).", "RPBE single point of a molecule in our DFT code, with a search for lower electronic states, 3 runs (4 to 9 atoms): 11 to 18 s each on 8 vCPUs (AMD EPYC).", "HSE06-D3(BJ) single point of a molecule in our DFT code, with a search for lower electronic states (4 atoms): 23 s on 8 vCPUs (AMD EPYC).", "ωB97M-V single point of a molecule in our DFT code, with a search for lower electronic states (4 atoms): 68 s on 8 vCPUs (AMD EPYC).", "HSE06-D3(BJ) single point in our DFT code, with a search for lower electronic states, 2 runs (160 atoms): 26 to 27 s each on one H200.", "ωB97M-V single point in our DFT code, with a search for lower electronic states, 2 runs (160 atoms): 71 to 72 s each on one H200.", "HSE06-D3(BJ) single point of a molecule in our DFT code, with a search for lower electronic states, 2 runs (5 to 9 atoms): 9 to 11 s each on one H200.", "ωB97M-V single point of a molecule in our DFT code, with a search for lower electronic states (9 atoms): 18 s on one H200.", "ωB97M-V single point of a molecule in our DFT code, with a search for lower electronic states (5 atoms): 17 s on one H100.", "r²SCAN+rVV10 single point of the bulk crystal in our DFT code, with a search for lower electronic states (30 atoms): 32 s on 16 vCPUs (AMD EPYC).", "rev-vdW-DF2 single point of the bulk crystal in our DFT code, with a search for lower electronic states (30 atoms): 13 s on 16 vCPUs (AMD EPYC).", "RPBE single point of the bulk crystal in our DFT code, with a search for lower electronic states (30 atoms): 12 s on 16 vCPUs (AMD EPYC).", "HSE06-D3(BJ) single point of the bulk crystal in our DFT code, with a search for lower electronic states (30 atoms): 26 s on one H200.", "ωB97M-V single point of the bulk crystal in our DFT code, with a search for lower electronic states (30 atoms): 43 s on one H200."]}